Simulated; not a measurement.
{"material": "amorphous Ba₀.₇Ta₀.₃O₁.₄₅ on 4H-SiC", "family": "amorphous insulators on GaN and silicon carbide", "design": {"channel": "4H-SiC", "host": "Ba", "guest": "Ta", "share": 0.3, "nitrogen": 0}, "what": "one cell of amorphous Ba₀.₇Ta₀.₃O₁.₄₅", "formula": "Ba28Ta12O58", "method": "Quenched from the melt with the learned potential PET-MAD, which also gave the vibrations, and relaxed with its cell in r²SCAN (our DFT code). The gap with vibrations is from one snapshot, so its difference from the gap at rest is noisy. A gap is at Γ. It passes over one filled level for every 20 anions, and up to as many empty ones that are spread over fewer than ten atoms. Our DFT code is version 0.2.0, and VASP is version 6.6.1, in our patched build r10. PET-MAD gives forces in two ways, as the gradient of its energy and by a quicker direct prediction, which needn't agree with it. This cell was quenched with the gradient, and the glasses in the method's own check against measurements with the direct forces. The optical permittivity is from r²SCAN in VASP.", "check_against_measurements": {"summary": "Barriers for holes were compared with 18 photoemission values from three groups, mostly of simple oxides on GaN. A change of insulator within one group's values was 0.63 eV off, against 1.03 eV for predicting no change, but among the metal oxides alone it was hardly better than predicting no change. Barriers for electrons failed the same check (1.6 eV off, no better than no change), and oxynitrides, the interface's own dipole and the other properties are unchecked.", "properties": {"barrier for holes": {"bar": "missed, with an error in a change of 0.63 eV, where 0.5 was allowed and predicting no change gives 1.03", "least_change_taken_as_resolved": "0.65 eV"}}, "failed": {"barrier for electrons": "an error in a change of 1.63 eV, against a bar of 0.50 and 1.60 for predicting no change"}}, "known_limit": "Against 12 measured cases on GaN and SiC, ten of this method's conduction edges were within about 0.8 eV, as often high as low. MgO's was about 3 eV too low, and that of an oxide of Al and Ti 1.5 eV too high. So a change in the barrier for electrons between insulators was no better than predicting none.", "caveats": ["By our own rule, a cell is partly crystallised if its cations' strongest Bragg peak is over half a perfect crystal's. Glassy ones have 0.15 to 0.4 of it, and some lie between.", "The hybrid's gaps of these glasses can miss those of real films by about 2 eV either way. Silica's is 9.9 eV against a measured 8.9 (Afanas'ev and Stesmans, 2000), and MgO's barriers on GaN are 2.3 eV for holes and 0.1 for electrons, against a measured 1.2 and 2.8 (Supardan and colleagues, 2019)."], "quench_ps": 13.8, "partly_crystallised": false, "density_g_cm3": 5.483, "optical_permittivity_zz": 3.116, "gap_ev": {"r2scan": 3.446, "hse06": 4.315, "dielectric_dependent_pbe0": 5.626, "dielectric_dependent_pbe0_with_vibrations": 5.581}, "cations": {"Ba": {"anions_around": 5.679, "median_bond_angstrom": 2.689}, "Ta": {"anions_around": 4.583, "median_bond_angstrom": 1.882}}, "largest_force_left_ev_angstrom": 0.038, "structure_from_learned_potential": {"lattice_angstrom": [[12.986, 0.0, 0.0], [0.0, 12.986, 0.0], [0.0, 0.0, 12.986]], "sites_fractional": [["O", 0.0511, 0.6964, 0.1364], ["Ba", 0.9709, 0.9047, 0.2001], ["Ba", 0.2544, 0.8118, 0.3801], ["Ba", 0.6225, 0.3136, 0.5091], ["O", 0.8947, 0.4587, 0.9864], ["O", 0.3036, 0.23, 0.3489], ["Ta", 0.0093, 0.1073, 0.9951], ["Ba", 0.7487, 0.659, 0.2192], ["Ba", 0.8857, 0.0986, 0.745], ["Ta", 0.7595, 0.4205, 0.011], ["O", 0.7705, 0.1094, 0.5548], ["O", 0.4705, 0.5882, 0.8925], ["Ba", 0.9294, 0.667, 0.977], ["Ba", 0.4207, 0.4101, 0.0075], ["O", 0.7158, 0.3757, 0.8806], ["O", 0.8924, 0.9699, 0.381], ["O", 0.019, 0.1982, 0.8742], ["O", 0.253, 0.3704, 0.827], ["Ba", 0.1687, 0.3759, 0.4067], ["O", 0.317, 0.0694, 0.7124], ["Ba", 0.421, 0.5988, 0.2452], ["Ba", 0.3172, 0.6869, 0.836], ["O", 0.6942, 0.8345, 0.789], ["O", 0.5342, 0.2997, 0.8529], ["O", 0.3494, 0.4397, 0.3493], ["Ta", 0.6907, 0.5764, 0.5159], ["O", 0.4691, 0.9641, 0.5685], ["O", 0.3429, 0.2782, 0.1489], ["O", 0.9217, 0.7135, 0.2895], ["Ba", 0.7674, 0.9555, 0.9843], ["O", 0.0557, 0.4478, 0.7502], ["O", 0.7017, 0.1168, 0.8522], ["Ba", 0.2683, 0.9212, 0.0978], ["O", 0.7326, 0.6778, 0.4209], ["O", 0.1308, 0.0394, 0.0266], ["O", 0.2642, 0.5611, 0.6868], ["Ba", 0.0793, 0.0536, 0.438], ["O", 0.9089, 0.0788, 0.1033], ["O", 0.2103, 0.3487, 0.6086], ["O", 0.5149, 0.2458, 0.3333], ["Ta", 0.7656, 0.0305, 0.432], ["Ba", 0.4251, 0.0794, 0.3956], ["O", 0.7535, 0.3175, 0.1085], ["Ta", 0.6584, 0.2402, 0.796], ["O", 0.5862, 0.7789, 0.2384], ["Ba", 0.6081, 0.7045, 0.9679], ["O", 0.0147, 0.1466, 0.6048], ["O", 0.6337, 0.0194, 0.3682], ["Ba", 0.1486, 0.176, 0.7286], ["O", 0.9385, 0.0102, 0.9092], ["O", 0.8034, 0.6685, 0.6205], ["Ta", 0.3395, 0.9538, 0.6316], ["O", 0.6274, 0.9935, 0.1293], ["O", 0.0504, 0.2331, 0.0799], ["O", 0.7869, 0.7764, 0.0608], ["O", 0.7494, 0.6144, 0.8339], ["O", 0.793, 0.1672, 0.357], ["O", 0.0486, 0.2288, 0.3593], ["Ba", 0.6373, 0.9914, 0.6711], ["O", 0.4104, 0.7065, 0.4103], ["O", 0.7397, 0.9093, 0.5189], ["O", 0.2073, 0.663, 0.2383], ["O", 0.6015, 0.504, 0.4323], ["O", 0.4893, 0.417, 0.1915], ["Ba", 0.4052, 0.2591, 0.714], ["Ba", 0.9177, 0.2552, 0.216], ["Ba", 0.4102, 0.5459, 0.5258], ["Ta", 0.1945, 0.4409, 0.7163], ["O", 0.4205, 0.9484, 0.2443], ["Ba", 0.8955, 0.7794, 0.4765], ["Ta", 0.7841, 0.7267, 0.7518], ["O", 0.7689, 0.4588, 0.5606], ["Ba", 0.8586, 0.4554, 0.7416], ["O", 0.7757, 0.2781, 0.7136], ["Ba", 0.8957, 0.2603, 0.5071], ["O", 0.1526, 0.9606, 0.2593], ["Ba", 0.5747, 0.5001, 0.7666], ["Ta", 0.4058, 0.3266, 0.2726], ["O", 0.4942, 0.394, 0.6205], ["Ba", 0.6528, 0.1699, 0.2146], ["O", 0.474, 0.8433, 0.0533], ["O", 0.691, 0.5362, 0.0575], ["O", 0.242, 0.754, 0.0134], ["O", 0.25, 0.9654, 0.5197], ["O", 0.0879, 0.7153, 0.4116], ["O", 0.9105, 0.7615, 0.798], ["Ta", 0.5332, 0.8943, 0.1708], ["O", 0.5854, 0.186, 0.6833], ["O", 0.2993, 0.5476, 0.0869], ["O", 0.5911, 0.6307, 0.6049], ["Ba", 0.0824, 0.3807, 0.9594], ["Ba", 0.5703, 0.8103, 0.4446], ["Ba", 0.1903, 0.1624, 0.2003], ["O", 0.3313, 0.8346, 0.7052], ["Ta", 0.0554, 0.6504, 0.2868], ["O", 0.115, 0.5753, 0.9782], ["O", 0.0408, 0.5111, 0.3049], ["Ta", 0.1899, 0.6411, 0.0818]]}, "structure_after_r2scan": {"lattice_angstrom": [[13.388, 0.025, 0.105], [0.025, 11.928, 0.532], [0.105, 0.532, 13.195]], "sites_fractional": [["O", 0.0488, 0.6839, 0.1503], ["Ba", 0.9864, 0.915, 0.2189], ["Ba", 0.2173, 0.7628, 0.4526], ["Ba", 0.6161, 0.288, 0.5328], ["O", 0.9033, 0.4687, 0.0237], ["O", 0.2964, 0.2334, 0.3428], ["Ta", 0.0263, 0.0886, 0.9905], ["Ba", 0.7485, 0.6521, 0.2088], ["Ba", 0.9023, 0.0693, 0.7401], ["Ta", 0.7756, 0.4248, 0.9941], ["O", 0.7556, 0.1199, 0.5389], ["O", 0.477, 0.5887, 0.9043], ["Ba", 0.9501, 0.7328, 0.9728], ["Ba", 0.4941, 0.4107, 0.0282], ["O", 0.7656, 0.3745, 0.8629], ["O", 0.8942, 0.9766, 0.3893], ["O", 0.0361, 0.1676, 0.8545], ["O", 0.2613, 0.4468, 0.8101], ["Ba", 0.171, 0.3853, 0.3908], ["O", 0.3197, 0.095, 0.7107], ["Ba", 0.4319, 0.6247, 0.2466], ["Ba", 0.308, 0.6671, 0.8746], ["O", 0.6734, 0.7785, 0.7818], ["O", 0.5726, 0.3119, 0.8729], ["O", 0.3526, 0.4527, 0.3484], ["Ta", 0.6784, 0.57, 0.4986], ["O", 0.4657, 0.9667, 0.5822], ["O", 0.3854, 0.2794, 0.1578], ["O", 0.9096, 0.723, 0.2867], ["Ba", 0.7745, 0.9929, 0.0219], ["O", 0.0659, 0.4458, 0.7153], ["O", 0.7331, 0.099, 0.8499], ["Ba", 0.2581, 0.8757, 0.1482], ["O", 0.7248, 0.6818, 0.4043], ["O", 0.1329, 0.0088, 0.0536], ["O", 0.2362, 0.6234, 0.6339], ["Ba", 0.0815, 0.0579, 0.4373], ["O", 0.9239, 0.0843, 0.0958], ["O", 0.2468, 0.3799, 0.5983], ["O", 0.5019, 0.2371, 0.3679], ["Ta", 0.7641, 0.0373, 0.4231], ["Ba", 0.3898, 0.0593, 0.3995], ["O", 0.7521, 0.3044, 0.0864], ["Ta", 0.6746, 0.2337, 0.7999], ["O", 0.5844, 0.7875, 0.2262], ["Ba", 0.6049, 0.7311, 0.9661], ["O", 0.0104, 0.1702, 0.587], ["O", 0.6438, 0.0201, 0.3516], ["Ba", 0.1463, 0.2001, 0.6976], ["O", 0.9533, 0.9672, 0.9315], ["O", 0.7845, 0.6429, 0.6252], ["Ta", 0.3423, 0.9606, 0.6531], ["O", 0.6059, 0.0303, 0.1131], ["O", 0.0631, 0.2323, 0.044], ["O", 0.7797, 0.78, 0.0518], ["O", 0.8551, 0.6311, 0.8286], ["O", 0.7935, 0.1838, 0.3383], ["O", 0.0631, 0.2273, 0.323], ["Ba", 0.6419, 0.9767, 0.6686], ["O", 0.3919, 0.7215, 0.4028], ["O", 0.729, 0.902, 0.5115], ["O", 0.1592, 0.5789, 0.2729], ["O", 0.5878, 0.4965, 0.4252], ["O", 0.5135, 0.4286, 0.2172], ["Ba", 0.4146, 0.2751, 0.7641], ["Ba", 0.9341, 0.2837, 0.1864], ["Ba", 0.4145, 0.5348, 0.5224], ["Ta", 0.1994, 0.482, 0.6863], ["O", 0.4151, 0.9621, 0.2366], ["Ba", 0.8834, 0.7734, 0.478], ["Ta", 0.7972, 0.7322, 0.7339], ["O", 0.7667, 0.4472, 0.5314], ["Ba", 0.8717, 0.4503, 0.7017], ["O", 0.7602, 0.2788, 0.6921], ["Ba", 0.8914, 0.2881, 0.4652], ["O", 0.1542, 0.9147, 0.3046], ["Ba", 0.5908, 0.5309, 0.7652], ["Ta", 0.4144, 0.3308, 0.2873], ["O", 0.5088, 0.4046, 0.6514], ["Ba", 0.6382, 0.1994, 0.2263], ["O", 0.4608, 0.8537, 0.054], ["O", 0.6785, 0.5306, 0.0212], ["O", 0.2893, 0.6579, 0.1025], ["O", 0.2489, 0.9585, 0.5485], ["O", 0.0453, 0.6472, 0.4328], ["O", 0.8776, 0.8537, 0.6981], ["Ta", 0.5224, 0.914, 0.1599], ["O", 0.5795, 0.1707, 0.7182], ["O", 0.167, 0.4308, 0.1169], ["O", 0.5831, 0.6397, 0.5792], ["Ba", 0.0779, 0.4082, 0.933], ["Ba", 0.5654, 0.8229, 0.4329], ["Ba", 0.2052, 0.2034, 0.1707], ["O", 0.3358, 0.8422, 0.7495], ["Ta", 0.016, 0.6156, 0.3006], ["O", 0.1289, 0.6141, 0.9757], ["O", 0.9561, 0.4764, 0.3085], ["Ta", 0.1652, 0.5865, 0.1156]]}, "run_times": ["r²SCAN and HSE06 on the channel's crystal in our DFT code (8 atoms): 8 s on 16 vCPUs (Intel Xeon).", "melt and quench of the insulator on the channel with PET-MAD, 10 runs (263 atoms): 556 to 2,105 s each on 16 vCPUs (AMD EPYC, Intel Xeon).", "r²SCAN relaxation of the stack in our DFT code, 10 runs (359 atoms): 225 to 705 s each on 16 vCPUs (Intel Xeon).", "melt, quench and vibrations of the glass with PET-MAD, on its energy's gradient, 6 runs (98 atoms): 1,800 to 1,839 s each on 4 vCPUs (Intel Xeon).", "r²SCAN relaxation of the glass in our DFT code, 6 runs (98 atoms): 556 to 1,153 s each on 16 vCPUs (AMD EPYC, Intel Xeon).", "levels of the glass in our DFT code, once with HSE06 and twice with dielectric-dependent PBE0, 6 runs (98 atoms): 364 to 1,036 s each on 16 vCPUs (AMD EPYC, Intel Xeon)."]}